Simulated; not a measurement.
{"formula": "Nd2NI3", "space_group": "C2/m", "property": "effective masses", "method": {"name": "r²SCAN+rVV10 without spin–orbit coupling or phonons, as the bare bands' conductivity masses, averaged over each edge's carriers at 300 K", "program": "Our DFT code and BoltzTraP2 26.3.1", "known_error": "We have no test with 4f electrons in the core, and in our tests against HSE06 with spin–orbit coupling, r²SCAN's mean masses were 8% off for the electrons of 12 semiconductors and 13% off for the holes of nine, which were mostly too light."}, "notes": ["A carrier's mass is the harmonic mean over directions.", "The distance to the next band is the least at one k-point, among the states within 0.1 eV of the edge.", "Spin–orbit coupling on its heavy atoms can change the masses markedly.", "Real 4f levels, which are left out, can lie within the gap, and then take the place of a band edge.", "Coordinates of k are in the reciprocal axes of the conventional cell.", "The remaining notes are on the crystal's structure and ground state.", "Nd is calculated as trivalent, with its 4f electrons held in the core, so their moment and levels are left out. Its PAW file is pslibrary's, regenerated with an added f projector that was set by agreement with VASP.", "The gap of a halide in r²SCAN+rVV10 is typically 25 to 35% too narrow, by our tests.", "With spin–orbit coupling a gap in r²SCAN+rVV10 is usually too narrow, so it needn't be nearer the real one than the gap without.", "The ground state's values with spin–orbit coupling are our DFT code's without it, plus the changes that VASP finds in r²SCAN, since our DFT code can't add it with our PAW files that hold 4f electrons in the core."], "caution": "The crystal's structure or ground state is in some doubt; see the notes after the results.", "structure": {"cell": {"a": 18.671, "b": 4.109, "c": 12.028, "beta": 121.74}, "sites": [["Nd", "4i", 0.0756, 0, 0.4562], ["Nd", "4i", 0.3693, 0, 0.223], ["N", "4i", 0.0708, 0, 0.6485], ["I", "4i", 0.1624, 0, 0.014], ["I", "4i", 0.274, 0, 0.3806], ["I", "4i", 0.4533, 0, 0.7671]], "relaxed_in": "r²SCAN+rVV10", "starting_structure": "a calculated one from the Open Quantum Materials Database"}, "values": {"electron_mass_mₑ": 1.2, "electron_masses_by_direction_mₑ": {"along b": 0.69, "at 12° from a": 1.4, "at 12° from the normal to the ab plane": 2.5}, "electron_mass_within_layers_mₑ": 1.1, "electron_density_of_states_mass_mₑ": 1.2, "effective_density_of_conduction_states_at_300_K_per_cm3": 3.2e+19, "conduction_bottom_at": "zone-boundary point k = (1, 0, 0)", "distance_to_the_next_conduction_band_eV": 1.23, "hole_mass_mₑ": 2.1, "hole_masses_by_direction_mₑ": {"along b": 1.1, "at 10° from the normal to the ab plane": 2.6, "at 10° from a": 8.0}, "hole_mass_within_layers_mₑ": 1.5, "hole_density_of_states_mass_mₑ": 5.7, "effective_density_of_valence_states_at_300_K_per_cm3": 3.5e+20, "valence_top_at": "zone-boundary point k = (0, 0, 0.5)", "distance_to_the_next_valence_band_eV": 0.0}, "ground_state": {"method": "r²SCAN+rVV10", "program": "our DFT code", "energy_above_hull_meV_per_atom": 36, "magnetic_order_without_4f_moments": "none"}, "notes_on_the_results": {"notes": ["The remaining notes are on the crystal's structure and ground state.", "The crystal lies 36 meV per atom above another structure of this formula, one built by analogy with a form of Gd₂NBr₃, in space group P-1.", "The ground state's band edges weren't searched for again with spin–orbit coupling, so its gap with that may be too wide."]}, "run_times": {"this_property": ["Our DFT code, r²SCAN+rVV10 single point with band energies, 6 runs (12 atoms, 24 k-points): from 12 s (bands at 43 k-points) to 44 s (bands at 320 k-points) on 16 vCPUs (Intel Xeon), summing to 2.8 min.", "BoltzTraP2, band interpolation and Boltzmann transport (12 atoms, 7 bands, 602 irreducible k-points): 24 s on 4 vCPUs (AMD EPYC).", "Together these used 46 vCPU-minutes."]}}